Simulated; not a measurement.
{"formula": "Sr2AuGe", "space_group": "P2_1/m", "property": "optical response and colour of a metal", "method": {"name": "r²SCAN", "program": "dft", "known_error": "In our tests on 21 metals, its reflectance near 633 nm missed the measured one by 4 percentage points in the median, but by 19 to 28 in copper, TiN and AuAl₂, and in an earlier test by 38 in VN."}, "notes": ["The spectrum is that of independent particles, without local fields or spin–orbit coupling. The free electrons' damping isn't calculated, but taken as 0.1 eV. The transitions between bands are smeared by 0.1 eV, and their lifetimes, which would smooth peaks and dips, are left out.", "A reflectance is a flat surface's at normal incidence, and the colour is that of its mirror reflection in daylight. They and ε are means over polarisations. The film is free-standing and has that mean ε, and the sunlight is AM1.5G. The sphere is far smaller than the wavelength, and a value for a range is a mean over photon energy.", "r²SCAN puts the filled d bands of Au too high, so any transitions from them begin too low, in a true metal by some tenths of an eV.", "The lowest plasmon is taken as the first energy at which ε₁ rises through zero with an ε₂ under 2, or under 5 if that zero is sharp. The strongest peak of energy loss can lie far higher. Over 8 eV ε₁ often grazes zero, so the plasmon can be many eV wide, and another zero could have counted. Its energy hasn't been tested against measurement."], "structure": {"cell": {"a": 6.11, "b": 4.643, "c": 8.789, "beta": 108.77}, "sites": [["Sr", "2e", 0.2064, 0.25, 0.4237], ["Sr", "2e", 0.7142, 0.25, 0.9342], ["Au", "2e", 0.1644, 0.25, 0.7799], ["Ge", "2e", 0.6471, 0.25, 0.2859]], "relaxed_in": "r²SCAN", "starting_structure": "a calculated one from the Alexandria database"}, "values": {"unscreened_plasma_energy_of_free_electrons_eV": 2.46, "least_unscreened_plasma_energy_over_polarisations_eV": 1.41, "polarisation_of_plasmon_and_onset": "in the direction in which the crystal conducts best", "lowest_plasmon_eV": 10.84, "interband_onset_eV": null, "reflectance_percent": {"450 nm": 38, "550 nm": 47, "633 nm": 55, "650 nm": 55}, "permittivity_at_633_nm": {"ε1": -3.4, "ε2": 15}, "interband_ε2": {"0.5 eV": 11, "0.75 eV": 10, "1 eV": 15, "1.25 eV": 13, "1.5 eV": 21, "2 eV": 14, "3 eV": 8.2, "5 eV": 4.7}, "plasmonic_quality_−ε1/ε2_at_633_nm": 0.22, "colour_CIELAB": {"L*": 75, "a*": 3, "b*": 10, "C*": 10}, "sunlight_absorbed_by_an_opaque_piece_percent": 53, "daylight_through_a_10_nm_film_percent": 39, "width_of_hyperbolic_range_eV": 0.1, "absorption_of_a_small_sphere_in_water_um2_per_um3": {"400 to 700 nm": 25, "700 to 1350 nm": 5.1}, "mean_interband_ε2_from_800_to_2500_nm": 13}, "ground_state": {"method": "r²SCAN", "program": "dft", "energy_above_hull_meV_per_atom": 58, "magnetic_order": "none"}, "notes_on_the_results": {"notes": ["The free electrons' plasma energy is 2.46 eV (3.4 along b, 2.1 along a and 1.4 perpendicular to the ab plane). The plasmon is given for light polarised in the direction in which the crystal conducts best. That polarisation's ε₁ first rises through zero at 0.87 eV, but with an ε₂ of 14 that is too damped to count as a plasmon. The lowest zero that is sharp, or has little loss, is the plasmon at 10.84 eV.", "Up to 8 eV, the mean ε₂ of the transitions between bands has local peaks of 25 at 1.6 eV and 6.3 at 5.4 eV. For light polarised in the direction in which the crystal conducts best, the ε₂ of the transitions between bands is already over 1 at 0.3 eV, the lowest energy that is looked at, so no onset is given. A clear window, in which it stays under 1 just above the plasmon, is looked for only where the plasmon lies under 5 eV.", "At 633 nm, by axis, ε is −6.9 + 15i at 42° from c, −4.8 + 18i along b and 1.6 + 14i at 23° from a. Depending on the polarisation, the reflectance runs from 46 to 60%, a contrast of 14 points.", "Between 0.5 and 5 eV, a small sphere of it in water absorbs with its most prominent peak at 3.20 eV, where its cross-section for each volume is 41 μm² per μm³ and ε is −0.50 + 6.5i for the polarisation that absorbs most. By 5 eV that cross-section has risen further, to 60. The sphere's plasmon needs ε₁ near −3.5 and a small ε₂.", "From 0.50 eV to 0.60 eV the crystal is hyperbolic: ε₁ is negative for one polarisation and positive for another, and in both larger in size than ε₂. The loss matters least at 0.52 eV, where ε is −31 + 25i along b and 12 + 9.5i at 39° from c. Its lower end is set by the positive ε₁, and just beyond it ε is 9.9 + 10i at 40° from c. Its upper end is set by the negative ε₁, and just beyond it ε is −18 + 19i along b."]}, "run_times": {"this_property": ["r²SCAN single point with independent-particle optics (8 atoms, 240 k-points, 120-point k-mesh for the optics, 139 bands, k·p interpolation between the k-points): 2.3 min on 4 vCPUs (AMD EPYC)."]}}